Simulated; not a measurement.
{"formula": "YSc", "space_group": "Cm", "property": "relaxed structure and formation energy", "method": {"name": "r²SCAN", "program": "dft", "known_error": "On alloys and other crystals with few anions or none in our tests, it missed measured formation enthalpies by 0.05 eV per atom and volumes by 1.5% on average. Its competing phases and elements may have used any of our builds. Put on one zero, their energies agreed within 0.13 meV per atom in nine of ten, but about one magnetic run in fifty ended in another state."}, "notes": ["A learned potential took the relaxation's first steps, and DFT finished it. No distortion of lower symmetry was looked for, except any that an order of spins or orbitals brings, so the crystal may be unstable against one.", "The hull is built from a list of measured and predicted phases of these elements, in the same method. Most of those were relaxed by a learned potential and then loosely by DFT, which in a few left the potential's cell as it was.", "In our tests the cohesive energies of 22 transition metals missed by 0.4 eV per atom on average, and a compound carries its elements' errors in proportion.", "The states at the Fermi level are averaged over about 0.1 eV.", "A label such as Y1 counts that element's sites, in the structure's order.", "The formation energy is relative to hcp Y (ferromagnetic in r²SCAN, unlike the real metal; the moments lower that metal by about 40 meV per Y atom) and hcp Sc (ferromagnetic in r²SCAN, unlike the real metal; the moments lower that metal by about 40 meV per Sc atom).", "r²SCAN can give a metal moments that are too large, or that the real one lacks, and can choose the wrong order."], "caution": "Some of these results are doubtful; see the notes after them.", "values": {"formation_energy_eV_per_atom": 0.042, "energy_above_hull_meV_per_atom": 42, "cohesive_energy_eV_per_atom": 4.03, "band_gap_eV": 0.0, "states_at_fermi_level_per_eV_per_atom": 0.8, "unenhanced_sommerfeld_coefficient_mJ_per_K2_per_mol_of_atoms": 1.89, "density_g_per_cm3": 3.82, "volume_Å3_per_atom": 29.1, "magnetic_order": "antiferromagnetic", "kind_of_order_is_decided_in_this_method": false, "net_moment_μB_per_formula_unit": 0.0, "dimensions_of_bonding": 3, "is_polar": true, "nearest_neighbours_Å": {"Y–Sc": 3.28, "Sc–Sc": 3.29}, "neighbours": {"Y1": "7 Sc at 3.39 to 3.55 Å and 5 Y (1 at 3.40, 2 at 3.50 and 2 at 3.58 Å) [anticuboctahedron]", "Y2": "7 Sc at 3.28 to 3.54 Å and 5 Y (1 at 3.40, 2 at 3.50 and 2 at 3.53 Å) [anticuboctahedron]", "Y3": "6 Sc at 3.33 to 3.52 Å and 6 Y (2 at 3.50, 2 at 3.53 and 2 at 3.58 Å) [anticuboctahedron]", "Sc1": "6 Y at 3.28 to 3.55 Å and 6 Sc (2 at 3.29, 2 at 3.42 and 2 at 3.50 Å) [anticuboctahedron]", "Sc2": "7 Y at 3.33 to 3.52 Å and 5 Sc (2 at 3.42, 2 at 3.50 and 1 at 3.55 Å) [anticuboctahedron]", "Sc3": "5 Sc (2 at 3.29, 2 at 3.50 and 1 at 3.55 Å) and 7 Y at 3.39 to 3.49 Å [anticuboctahedron]"}, "lowest_mixture_of_other_formulas": [{"formula": "Sc", "share_of_atoms": 0.5}, {"formula": "Y", "share_of_atoms": 0.5}], "energy_above_that_mixture_meV_per_atom": 42}, "structure": {"cell": {"a": 12.558, "b": 3.5, "c": 8.198, "beta": 104.33}, "sites": [["Y", "2a", 0, 0, 0], ["Y", "2a", 0.0482, 0, 0.6092], ["Y", "2a", 0.369, 0, 0.2786], ["Sc", "2a", 0.3162, 0, 0.6701], ["Sc", "2a", 0.6569, 0, 0.3402], ["Sc", "2a", 0.7188, 0, 0.9407]], "relaxed_in": "r²SCAN", "before_relaxation": {"source": "a calculated one from the Alexandria database", "space_group": "Cm", "cell": {"a": 12.382, "b": 3.491, "c": 8.109, "beta": 103.16}, "sites": [["Y", "2a", 0, 0, 0], ["Y", "2a", 0.0493, 0, 0.6098], ["Y", "2a", 0.3739, 0, 0.2751], ["Sc", "2a", 0.3221, 0, 0.6659], ["Sc", "2a", 0.6607, 0, 0.3368], ["Sc", "2a", 0.7206, 0, 0.9373]]}}, "notes_on_the_results": {"notes": ["Another structure of this formula, one from Alexandria in space group Pmma, lies 11 meV per atom below the crystal. That structure has a formation energy of 0.031 eV per atom and 29.2 Å³ per atom, and is listed with 4 atoms in its primitive cell. On its own mesh of k-points, that structure's gap is zero in r²SCAN.", "The magnetic order is undecided, since the lowest states are too close to rank with confidence."]}, "run_times": {"relaxation_and_ground_state": ["The learned potential PET-MAD, first guess at the structure, which DFT may not use (6 atoms): 13 s on 4 vCPUs (AMD EPYC).", "r²SCAN single point, 2 runs (6 atoms): 28 s (288 k-points, light settings) and 48 s (60 k-points, spin-polarised) on 4 vCPUs (Intel Xeon).", "r²SCAN single point, 52 runs (spin-polarised): from 11 s (6 atoms, 288 k-points, light settings) to 2.7 min (12 atoms, 240 k-points) on 16 vCPUs, summing to 23 min.", "r²SCAN relaxation, 4 runs (spin-polarised): from 31 s (12 atoms, 120 k-points, 6 steps) to 58 s (6 atoms, 240 k-points, 5 steps) on 16 vCPUs, summing to 2.9 min.", "r²SCAN single point (6 atoms, 288 k-points, spin-polarised, light settings): 1.8 min on 16 vCPUs (AMD EPYC).", "r²SCAN single point with band energies (12 atoms, 240 k-points, bands at 193 k-points, spin-polarised): 76 s on 16 vCPUs (AMD EPYC).", "Together these used 7.7 vCPU-hours."]}}